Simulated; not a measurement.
{"formula": "CdRhTeO6", "space_group": "P-31c", "property": "band gap", "method": {"name": "HSE06, without phonons or spin–orbit coupling", "program": "dft", "known_error": "In our one test on a magnet of a 4d or 5d metal HSE06's gap was about 2 eV wider than the measured one, and in 44 magnetic insulators of 3d metals it missed by 0.7 eV on average."}, "notes": ["The least direct gap is taken within one spin.", "Spin–orbit coupling, which is left out, may change this gap.", "An atomic sphere holds only a third to three quarters of a 4d or 5d ion's spin.", "The remaining notes are on the crystal's structure and ground state.", "The magnetic orders were compared without spin–orbit coupling, which is strong on Rh, and can change which is lowest.", "r²SCAN can choose the wrong magnetic order, or give one to a crystal that really has none."], "caution": "Some of these results are doubtful; see the notes after them.", "values": {"band_gap_eV": 1.62, "gap_type": "indirect", "valence_top_at": "M", "conduction_bottom_at": "Γ", "least_direct_gap_eV": 1.7, "least_direct_gap_at": "M", "band_gap_with_spin_orbit_eV": null, "sizes_of_the_largest_moments_within_atomic_spheres_μB": {"Rh": 0.54, "O": 0.13}}, "structure": {"cell": {"a": 5.18, "c": 9.615}, "sites": [["Cd", "2b", 0, 0, 0], ["Rh", "2c", "1/3", "2/3", 0.25], ["Te", "2d", "2/3", "1/3", 0.25], ["O", "12i", 0.0063, 0.3678, 0.6393]], "relaxed_in": "r²SCAN", "starting_structure": "a calculated one from the Alexandria database"}, "ground_state": {"method": "r²SCAN", "program": "dft", "energy_above_hull_meV_per_atom": 19, "band_gap_eV": 0.22, "band_gap_with_spin_orbit_eV": 0.21, "magnetic_order": "ferromagnetic"}, "notes_on_the_results": {"notes": ["Both edges belong to the minority spin.", "HSE06 can hold up moments and open a false gap in a compound of a 4d or 5d metal that is really a metal, as many ruthenates and molybdates are.", "HSE06 with spin–orbit coupling isn't set up here for magnets. The change that the coupling makes in r²SCAN would leave a gap of 1.62 eV, but what it does to this partly filled shell there needn't hold in HSE06.", "The remaining notes are on the crystal's structure and ground state.", "A distortion to a lower symmetry strains the crystal by up to 1.0% and shifts atoms by up to 0.05 Å, which is averaged out in the structure that is given."]}, "run_times": {"this_property": ["HSE06 single point with band energies, 2 runs (18 atoms, 32 k-points, spin-polarised): 25 s (bands at 5 k-points) and 2.0 min (bands at 8 k-points) on 16 vCPUs."]}}